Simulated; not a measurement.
{"formula": "Sr5Sb3O", "space_group": "I4/mcm", "property": "effective masses", "method": {"name": "r²SCAN+rVV10 without spin–orbit coupling or phonons, as the bare bands' conductivity masses, averaged over each edge's carriers at 300 K", "program": "The DFT code and BoltzTraP2 26.3.1", "known_error": "We have no test on magnets, whose masses depend strongly on the functional."}, "notes": ["A carrier's mass is the harmonic mean over directions.", "The distance to the next band is the least at one k-point, among the states within 0.1 eV of the edge.", "The masses are averaged over magnetic domains.", "The moments are held in their order, which a real crystal may have lost at 300 K. Another order, even of nearly the same energy, can halve or double a heavy mass.", "The remaining notes are on the crystal's structure and ground state.", "With spin–orbit coupling a gap in r²SCAN+rVV10 is usually too narrow, so it needn't be nearer the real one than the gap without.", "r²SCAN+rVV10 can choose the wrong magnetic order, or give one to a crystal that really has none."], "caution": "Some of these results are doubtful; see the notes after them.", "structure": {"cell": {"a": 8.674, "c": 15.148}, "sites": [["Sr", "4c", 0, 0, 0], ["Sr", "16l", 0.1495, 0.6495, 0.1522], ["Sb", "4a", 0, 0, 0.25], ["Sb", "8h", 0.3582, 0.8582, 0], ["O", "4b", 0, 0.5, 0.25]], "relaxed_in": "r²SCAN+rVV10", "starting_structure": "a calculated one from the Alexandria database"}, "values": {"electron_mass_mₑ": 1.1, "electron_masses_by_direction_mₑ": {"in the ab plane": 0.74, "along c": 34}, "electron_density_of_states_mass_mₑ": 4.5, "effective_density_of_conduction_states_at_300_K_per_cm3": 2.4e+20, "distance_to_the_next_conduction_band_of_its_spin_eV": 0.0, "hole_mass_mₑ": 0.64, "hole_masses_by_direction_mₑ": {"in the ab plane": 0.43, "along c": 9.7}, "hole_density_of_states_mass_mₑ": 1.3, "effective_density_of_valence_states_at_300_K_per_cm3": 3.8e+19, "distance_to_the_next_valence_band_of_its_spin_eV": 0.15}, "ground_state": {"method": "r²SCAN+rVV10", "program": "dft", "energy_above_hull_meV_per_atom": 28, "magnetic_order": "antiferromagnetic"}, "notes_on_the_results": {"notes": ["Spin–orbit coupling, which is left out, takes much of r²SCAN+rVV10's gap, so the real masses may be far from these, and even several times lighter.", "The magnetic cell is twice as large as the crystal's primitive cell. That folds the bands, so the next band can be the same one, brought from another wavevector.", "The remaining notes are on the crystal's structure and ground state.", "In r²SCAN+rVV10, a gap as narrow as this crystal's is often half the real one, or less."]}, "run_times": {"this_property": ["r²SCAN+rVV10 single point with band energies, 7 runs (36 atoms, 108 k-points, spin-polarised): from 40 s (bands at 1 k-point) to 7.1 min (bands at 320 k-points) on 16 vCPUs (AMD EPYC), summing to 29 min.", "BoltzTraP2, band interpolation and Boltzmann transport (36 atoms, 8 bands, 611 irreducible k-points): 6 s on 4 vCPUs (AMD EPYC).", "Together these used 7.8 vCPU-hours."]}}